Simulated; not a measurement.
{"material": "amorphous Si₈₃B₁₁P₆ oxide", "family": "silicate glasses and oxynitrides", "design": {"base": "Si", "second": "B", "second_percent": 11, "third": "P", "third_percent": 6, "fourth": null, "fourth_percent": 0, "nitrogen": 0}, "nominal_atomic_percent": {"B": 3.7, "O": 66.39, "P": 2.02, "Si": 27.9}, "method": "One cell of this glass, which learned potentials quenched from the melt and DFT then relaxed. One cell's values scatter about the glass's. Springs kept the hot anions from pairing. So fast a quench leaves more disorder than a real glass has, and the composition may really crystallise or unmix. VASP then calculated the cells in r²SCAN+rVV10 at one k-point, without spin. A cell counts as relaxed if no force is over 0.15 eV/Å. A learned potential proposes how the ions follow a strain or a field, and directions in which it slides are pinned. That can leave one cell's modulus a fifth too high. The moduli are Voigt's averages, an upper bound. Neighbours are counted within 1.32 times the cation's usual distance to its three nearest anions, and their means are over the cations. The mean bond length averages each kind of bond's median. The formation energy is from the elements' crystals and molecules, whose runs had their own cutoff and k-meshes, with no correction. The electrons' responses are plain r²SCAN's. The spectrum is of independent electrons on a finer mesh, with the empty bands raised by HSE06's shift. Tauc's line is fitted where α is 30,000 to 200,000 per cm, and no gap is given where it ends well below the cells' lowest transitions. The index is at 633 nm, from ε∞ in a finite field, with that spectrum's dispersion.", "check_against_measurements": {"summary": "Against measurements on dense films and bulk glasses of oxides and oxynitrides, this method's mean error, and its root-mean-square error in a change, were: density 1% low and 5% (45 cases); Young's modulus 18% low and 21% (29 cases); index 1% high and 3% (34 cases); dielectric constant κ 3% low and 37% (76 cases); Tauc gap 13% low and 23% (31 cases, and 1 with no value). Over amorphous materials of all sorts, they were 1% high and 2% for 50 bond lengths, and 1% high and 13% for 53 coordination numbers. No formation energy or thermal conductivity was compared.", "properties": {"density": {"bar": "met", "least_change_taken_as_resolved": "12%"}, "Young's modulus": {"bar": "missed, with an error in a change of 21% (23% among films), against a bar of 11% and 64% for predicting no change", "least_change_taken_as_resolved": "26%"}, "refractive index": {"bar": "missed, with an error in a change of 4.1% among films, against a bar of 3.5% and 19% for predicting no change", "least_change_taken_as_resolved": "7%"}, "dielectric constant κ": {"bar": "missed, with an error in a change of 37% (45% among films), against a bar of 15% and 90% for predicting no change", "least_change_taken_as_resolved": "57%"}, "Tauc gap": {"bar": "missed, with an error in a change of 23%, against a bar of 9% and 39% for predicting no change", "least_change_taken_as_resolved": "26%"}, "mean bond length": {"bar": "missed, with an error in a change of 2.7% among films, against a bar of 2% and 22% for predicting no change", "least_change_taken_as_resolved": "4%"}, "mean coordination number": {"bar": "missed, with an error in a change of 13% (15% among films), against a bar of 10% and 69% for predicting no change", "least_change_taken_as_resolved": "17%"}}}, "atoms_in_the_cell": {"B": 4, "O": 67, "P": 2, "Si": 28}, "density_g_per_cm3": 2.262, "youngs_modulus_gpa": 64.111, "mean_coordination": 3.912, "mean_bond_length_angstrom": 1.588, "formation_energy_ev_per_atom": -2.893, "bulk_modulus_gpa": 36.061, "shear_modulus_gpa": 26.631, "failures": [], "structure_from_the_learned_potential": {"cubic_cell_side_angstrom": 11.306, "positions_angstrom": {"B": [[3.738, 4.357, 7.854], [0.703, 3.664, 11.282], [1.454, 0.157, 2.117], [8.511, 1.983, 0.915]], "O": [[5.41, 8.574, 0.528], [0.91, 2.463, 10.719], [8.728, 3.127, 0.145], [10.361, 7.087, 10.271], [0.752, 6.82, 7.686], [7.371, 1.338, 0.707], [2.892, 5.454, 8.293], [3.5, 2.703, 2.058], [6.667, 4.013, 5.283], [4.327, 6.694, 1.814], [0.276, 6.915, 5.174], [4.173, 1.868, 10.998], [5.117, 0.455, 1.614], [7.928, 1.153, 4.138], [7.976, 5.928, 3.848], [1.128, 3.348, 3.261], [2.496, 0.483, 1.299], [0.664, 2.816, 8.071], [8.358, 1.775, 6.685], [8.92, 8.118, 6.25], [8.185, 3.515, 3.178], [2.543, 1.31, 9.07], [2.19, 8.81, 5.662], [6.196, 0.222, 5.833], [3.039, 8.15, 8.032], [8.679, 10.636, 5.807], [7.111, 3.719, 7.876], [10.146, 9.865, 7.82], [4.834, 8.929, 3.136], [9.311, 3.21, 9.046], [7.177, 6.097, 6.621], [6.313, 10.288, 8.041], [10.347, 2.166, 4.252], [5.428, 8.922, 5.823], [0.312, 9.344, 9.956], [4.099, 3.594, 9.05], [7.269, 7.357, 1.953], [7.59, 1.234, 9.062], [1.274, 8.38, 3.345], [7.9, 7.952, 10.919], [9.807, 5.748, 6.837], [8.575, 5.289, 10.357], [1.505, 4.219, 0.918], [8.356, 7.182, 8.573], [11.296, 0.519, 9.21], [10.994, 9.48, 5.313], [3.868, 10.49, 6.947], [2.888, 8.905, 1.337], [1.432, 10.245, 7.726], [5.061, 1.169, 8.637], [0.698, 4.553, 6.166], [1.262, 2.064, 5.602], [9.39, 1.673, 1.896], [10.824, 4.357, 10.829], [4.89, 6.667, 4.387], [3.026, 3.47, 6.925], [1.154, 0.779, 3.292], [0.504, 7.916, 0.878], [0.722, 10.376, 1.754], [7.31, 10.04, 1.327], [5.784, 4.719, 2.91], [1.72, 7.077, 10.034], [4.892, 4.906, 7.156], [3.096, 4.969, 3.121], [9.452, 7.898, 3.172], [6.116, 10.947, 10.553], [7.138, 8.215, 4.208]], "P": [[9.389, 3.985, 10.382], [8.098, 7.386, 3.302]], "Si": [[2.655, 9.416, 7.09], [7.111, 4.529, 3.826], [3.948, 2.063, 9.4], [4.516, 5.728, 3.087], [8.567, 6.771, 7.036], [0.074, 5.987, 6.471], [6.385, 4.679, 6.758], [1.332, 8.885, 1.839], [8.063, 2.462, 8.12], [2.33, 3.804, 2.304], [2.186, 6.83, 8.488], [4.318, 8.302, 1.704], [0.825, 8.402, 4.877], [6.445, 0.017, 0.783], [5.446, 10.318, 6.648], [7.001, 8.514, 0.82], [1.017, 1.764, 9.235], [7.768, 0.628, 5.656], [0.143, 10.299, 8.674], [5.512, 8.179, 4.413], [6.285, 0.239, 9.076], [0.657, 2.071, 4.12], [0.43, 7.861, 10.584], [3.828, 1.383, 1.173], [9.71, 9.52, 6.291], [8.804, 6.94, 10.061], [8.986, 2.127, 3.417], [1.477, 3.245, 6.71]]}}, "structure_relaxed_by_dft": {"cubic_cell_side_angstrom": 11.296, "positions_angstrom": {"B": [[3.741, 4.35, 7.838], [0.699, 3.663, 11.28], [1.425, 0.155, 2.11], [8.494, 1.985, 0.918]], "O": [[5.405, 8.564, 0.523], [0.909, 2.462, 10.713], [8.7, 3.098, 0.102], [10.35, 7.062, 10.249], [0.753, 6.807, 7.678], [7.334, 1.357, 0.772], [2.896, 5.446, 8.281], [3.5, 2.708, 2.058], [6.679, 4.006, 5.267], [4.307, 6.695, 1.818], [0.291, 6.908, 5.165], [4.171, 1.866, 10.993], [5.082, 0.431, 1.62], [7.916, 1.16, 4.116], [7.973, 5.93, 3.841], [1.131, 3.328, 3.264], [2.461, 0.507, 1.293], [0.669, 2.811, 8.075], [8.365, 1.78, 6.668], [8.914, 8.118, 6.24], [8.181, 3.517, 3.148], [2.55, 1.3, 9.067], [2.202, 8.798, 5.664], [6.195, 0.236, 5.835], [3.036, 8.144, 8.041], [8.682, 10.638, 5.782], [7.113, 3.723, 7.862], [10.135, 9.857, 7.812], [4.826, 8.925, 3.128], [9.319, 3.224, 9.023], [7.165, 6.099, 6.596], [6.324, 10.28, 8.038], [10.33, 2.174, 4.257], [5.424, 8.93, 5.817], [0.313, 9.321, 9.952], [4.099, 3.588, 9.04], [7.271, 7.356, 1.958], [7.606, 1.241, 9.055], [1.292, 8.391, 3.341], [7.903, 7.953, 10.912], [9.796, 5.744, 6.822], [8.557, 5.279, 10.35], [1.5, 4.219, 0.925], [8.34, 7.17, 8.561], [11.29, 0.512, 9.216], [10.996, 9.474, 5.309], [3.868, 10.486, 6.958], [2.878, 8.908, 1.321], [1.428, 10.229, 7.726], [5.077, 1.171, 8.632], [0.698, 4.54, 6.158], [1.254, 2.042, 5.605], [9.403, 1.688, 1.881], [10.8, 4.341, 10.828], [4.888, 6.665, 4.389], [3.022, 3.456, 6.915], [1.12, 0.753, 3.298], [0.496, 7.89, 0.884], [0.699, 10.36, 1.733], [7.3, 10.032, 1.345], [5.782, 4.727, 2.898], [1.713, 7.047, 10.032], [4.889, 4.894, 7.131], [3.089, 4.965, 3.139], [9.446, 7.904, 3.189], [6.136, 10.946, 10.556], [7.133, 8.207, 4.209]], "P": [[9.373, 3.981, 10.371], [8.096, 7.388, 3.305]], "Si": [[2.658, 9.408, 7.095], [7.113, 4.529, 3.807], [3.955, 2.055, 9.396], [4.509, 5.727, 3.089], [8.554, 6.769, 7.021], [0.074, 5.978, 6.459], [6.385, 4.675, 6.738], [1.324, 8.877, 1.829], [8.071, 2.469, 8.105], [2.326, 3.805, 2.31], [2.187, 6.817, 8.486], [4.307, 8.302, 1.694], [0.837, 8.398, 4.871], [6.431, 0.02, 0.805], [5.447, 10.321, 6.651], [6.998, 8.511, 0.822], [1.023, 1.756, 9.238], [7.767, 0.638, 5.636], [0.139, 10.284, 8.675], [5.506, 8.179, 4.41], [6.301, 0.241, 9.077], [0.648, 2.054, 4.121], [0.423, 7.836, 10.58], [3.811, 1.38, 1.175], [9.704, 9.519, 6.278], [8.789, 6.929, 10.049], [8.982, 2.13, 3.4], [1.47, 3.229, 6.705]]}}, "run_times": ["melt and quench on the learned potential PET-MAD-S 1.6 (with VASP's single points, to correct its pressure), 6 runs (99 to 101 atoms): 5,844 to 6,257 s each on 4 vCPUs (AMD EPYC).", "r²SCAN+rVV10 relaxation in VASP, 6 runs (99 to 101 atoms): 256 to 449 s each on 16 vCPUs (AMD EPYC, Intel Xeon).", "r²SCAN response to a field in VASP, 4 runs (101 atoms): 1,141 to 1,500 s each on 16 vCPUs (AMD EPYC).", "r²SCAN response to a field in VASP (again, by damped steps, as the Born charges had missed their sum rule), 4 runs (101 atoms): 1,635 to 6,143 s each on 16 vCPUs (AMD EPYC).", "r²SCAN+rVV10 force constants in VASP, 4 runs (101 atoms): 391 to 1,059 s each on 16 vCPUs (AMD EPYC, Intel Xeon).", "r²SCAN+rVV10 elastic constants in VASP, 6 runs (99 to 101 atoms): 645 to 1,046 s each on 16 vCPUs (AMD EPYC, Intel Xeon).", "HSE06 levels in VASP, 4 runs (101 atoms): 145 to 308 s each on 16 vCPUs (AMD EPYC, Intel Xeon).", "r²SCAN optical spectrum in VASP, 4 runs (101 atoms): 370 to 1,169 s each on 16 vCPUs (AMD EPYC, Intel Xeon)."]}